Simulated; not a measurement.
{"formula": "Ti6Co5Pt", "space_group": "Immm", "property": "relaxed structure and formation energy", "method": {"name": "r²SCAN", "program": "dft", "known_error": "On magnetic metals in our tests, it missed measured formation enthalpies by 0.08 eV per atom and volumes by 2% on average. Its competing phases and elements may have used any of our builds. Put on one zero, their energies agreed within 0.13 meV per atom in nine of ten, but about one magnetic run in fifty ended in another state."}, "notes": ["A learned potential took the relaxation's first steps, and DFT finished it. No distortion of lower symmetry was looked for, except any that an order of spins or orbitals brings, so the crystal may be unstable against one.", "The values with spin–orbit coupling rest on a further run, with no atom moved and the spins started along c. All the others leave it out.", "The hull is built from a list of measured and predicted phases of these elements, in the same method. Most of those were relaxed by a learned potential and then loosely by DFT, which in a few left the potential's cell as it was.", "In our tests the cohesive energies of 22 transition metals missed by 0.4 eV per atom on average, and a compound carries its elements' errors in proportion.", "The states at the Fermi level are averaged over about 0.1 eV.", "A label such as Ti1 counts that element's sites, in the structure's order.", "The formation energy is relative to ω-Ti (lower in r²SCAN than its usual form), ferromagnetic fcc Co (lower in r²SCAN than its usual form) and fcc Pt.", "Our list of phases has no other structure of this formula, so none was compared.", "r²SCAN puts the magnetic metals Cr, Fe and Co too low in energy beside many of their compounds, so one that has been made can seem unstable, most of all where that element is among its competing phases. In our tests, the formation energies of CoSb, Co₂P, Zr₂Co, HfCo₂, FeGe, FeSi and Cr₃Si lay about 0.1 to 0.2 eV per atom above measured ones, but those of Pt's alloys with Cr or Fe (CrPt₃, FePt, FePt₃ and Fe₃Pt) lay about as far below.", "r²SCAN can give a metal moments that are too large, or that the real one lacks, and can choose the wrong order."], "structure": {"cell": {"a": 4.27, "b": 6.058, "c": 12.805}, "sites": [["Ti", "4g", 0, 0.2387, 0], ["Ti", "8l", 0, 0.2556, 0.3288], ["Co", "2b", 0, 0.5, 0.5], ["Co", "4i", 0, 0, 0.1656], ["Co", "4j", 0.5, 0, 0.335], ["Pt", "2c", 0.5, 0.5, 0]], "relaxed_in": "r²SCAN", "before_relaxation": {"source": "a calculated one from the Alexandria database", "space_group": "Immm", "cell": {"a": 4.214, "b": 6.188, "c": 12.628}, "sites": [["Ti", "4g", 0, 0.2365, 0], ["Ti", "8l", 0, 0.2564, 0.3289], ["Co", "2b", 0, 0.5, 0.5], ["Co", "4i", 0, 0, 0.1668], ["Co", "4j", 0.5, 0, 0.3345], ["Pt", "2c", 0.5, 0.5, 0]]}}, "values": {"formation_energy_eV_per_atom": -0.495, "energy_above_hull_meV_per_atom": 13, "cohesive_energy_eV_per_atom": 5.28, "band_gap_eV": 0.0, "states_at_fermi_level_per_eV_per_atom": 0.68, "unenhanced_sommerfeld_coefficient_mJ_per_K2_per_mol_of_atoms": 1.61, "density_g_per_cm3": 7.79, "volume_Å3_per_atom": 13.8, "magnetic_order": "ferromagnetic", "kind_of_order_is_decided_in_this_method": true, "net_moment_μB_per_formula_unit": 6.04, "formation_energy_with_spin_orbit_eV_per_atom": -0.496, "band_gap_with_spin_orbit_eV": 0.0, "states_at_fermi_level_with_spin_orbit_per_eV_per_atom": 0.68, "dimensions_of_bonding": 3, "is_polar": false, "nearest_neighbours_Å": {"Ti–Co": 2.57, "Ti–Pt": 2.66}, "neighbours": {"Ti1": "6 Co (2 at 2.57, 2 at 2.58 and 2 at 2.64 Å), 2 Pt at 2.66 Å and 6 Ti (1 at 2.89, 4 at 3.06 and 1 at 3.17 Å)", "Ti2": "7 Co (1 at 2.57, 3 at 2.60 and 3 at 2.64 Å), 1 Pt at 2.68 Å and 6 Ti at 2.94 to 3.10 Å", "Co1": "8 Ti (4 at 2.58 and 4 at 2.64 Å), 4 Co at 3.01 Å and 2 Pt at 3.03 Å", "Co2": "8 Ti (2 at 2.57 and 6 at 2.60 Å) and 6 Co (2 at 3.01, 2 at 3.03 and 2 at 3.04 Å)", "Co3": "8 Ti (2 at 2.57 and 6 at 2.64 Å), 2 Pt at 3.00 Å and 4 Co (2 at 3.03 and 2 at 3.04 Å)", "Pt": "8 Ti (4 at 2.66 and 4 at 2.68 Å) and 6 Co (4 at 3.00 and 2 at 3.03 Å)"}, "lowest_mixture_of_other_formulas": [{"formula": "TiCo", "space_group": "Pm-3m", "share_of_atoms": 0.833, "formation_energy_eV_per_atom": -0.408, "structure_is_from": "the Materials Project"}, {"formula": "TiPt", "space_group": "P2_1/m", "share_of_atoms": 0.167, "formation_energy_eV_per_atom": -1.005, "structure_is_by_analogy": true}], "energy_above_that_mixture_meV_per_atom": 13}, "run_times": {"relaxation_and_ground_state": ["The learned potential PET-OMat, first guess at the structure, which DFT may not use (12 atoms): 7 s on 4 vCPUs (AMD EPYC).", "r²SCAN single point, 8 runs (12 atoms): from 9 s (243 k-points, light settings) to 61 s (243 k-points, spin-polarised, light settings) on 4 vCPUs, summing to 4.2 min.", "r²SCAN single point, 25 runs (spin-polarised): from 8 s (12 atoms, 320 k-points, light settings) to 84 s (24 atoms, 216 k-points, light settings) on 16 vCPUs, summing to 12 min.", "r²SCAN relaxation, 4 runs (spin-polarised): from 22 s (12 atoms, 243 k-points, 5 steps) to 67 s (24 atoms, 5×5×5 k-mesh, 6 steps) on 16 vCPUs, summing to 3.2 min.", "r²SCAN single point with band energies (12 atoms, 576 k-points, bands at 220 k-points, spin-polarised): 20 s on 16 vCPUs (AMD EPYC).", "r²SCAN single point with density of states (12 atoms, 135 k-points, 1,080-point k-mesh for the density of states, spin-polarised): 12 s on 16 vCPUs (AMD EPYC).", "r²SCAN+SOC single point with density of states (12 atoms, 135 k-points, 1,080-point k-mesh for the density of states): 34 s on 16 vCPUs (AMD EPYC).", "Together these used 4.7 vCPU-hours."]}}